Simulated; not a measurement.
{"formula": "CsAuO", "space_group": "I4/mmm", "property": "relaxed structure and formation energy", "method": {"name": "r²SCAN+rVV10", "program": "dft", "known_error": "On compounds with a large volume per atom in our tests, it missed measured formation enthalpies by 0.06 eV per atom and volumes by 1.7% on average. Its competing phases and elements may have used one too. Put on one zero, their energies agreed within 0.13 meV per atom in nine of ten, but about one magnetic run in fifty ended in another state."}, "notes": ["A learned potential took the relaxation's first steps, and DFT finished it. No distortion of lower symmetry was looked for, except any that an order of spins or orbitals brings, so the crystal may be unstable against one.", "The values with spin–orbit coupling rest on a further run, with no atom moved. All the others leave it out.", "The hull is built from a list of measured and predicted phases of these elements, in the same method. Most of those were relaxed by a learned potential and then loosely by DFT, which in a few left the potential's cell as it was.", "In our tests the cohesive energies of 22 transition metals missed by 0.4 eV per atom on average, and a compound carries its elements' errors in proportion.", "The formation energy is relative to bcc Cs, fcc Au and O₂ molecules.", "In our tests on compounds of Rh, Ir, Pd, Pt or Au with oxygen or a halogen, the gap in r²SCAN+rVV10 was typically 30 to 50% narrower than HSE06's, which may itself be too wide."], "caution": "Some of these results are doubtful; see the notes after them.", "values": {"formation_energy_eV_per_atom": -0.954, "energy_above_hull_meV_per_atom": 0, "cohesive_energy_eV_per_atom": 3.43, "band_gap_eV": 1.55, "gap_is_direct": true, "least_direct_gap_eV": 1.55, "density_g_per_cm3": 7.35, "volume_Å3_per_atom": 26.04, "magnetic_order": "none", "formation_energy_with_spin_orbit_eV_per_atom": -0.947, "band_gap_with_spin_orbit_eV": 1.46, "least_direct_gap_with_spin_orbit_eV": 1.46, "dimensions_of_bonding": 3, "is_polar": false, "nearest_neighbours_Å": {"Au–O": 2.03, "Cs–O": 2.99}, "neighbours": {"Cs": "4 O (2 at 2.99 and 2 at 3.07 Å) [CsO₄, with angles of 92, 94 and 175°]", "Au": "2 O at 2.03 Å (176° apart) and 2 Au at 2.96 Å", "O": "2 Au at 2.03 Å (94° apart) and 4 Cs (2 at 2.99 and 2 at 3.07 Å) [OAu₂Cs₄ octahedron, angles 86 to 94°]"}, "shortest_distances_of_other_pairs_Å": {"Cs–Au": 3.61}, "lowest_mixture_of_other_formulas": [{"formula": "Cs3Au2O4", "space_group": "C2", "share_of_atoms": 0.5, "formation_energy_eV_per_atom": -1.023, "structure_is_by_analogy": true}, {"formula": "Cs3AuO2", "space_group": "P2_1/c", "share_of_atoms": 0.333, "formation_energy_eV_per_atom": -1.183, "structure_is_from": "the Materials Project"}, {"formula": "Au", "share_of_atoms": 0.167}], "energy_above_that_mixture_meV_per_atom": -48}, "measured": ["Measured on CsAuO (tetragonal, KAgO type, I-4): density 7.21 g/cm³ (X-ray).", "Measured on CsAuO (tetragonal, KAgO type, I-4): density 7.26 g/cm³ (directly measured density).", "Measured: volume 26.54 Å³/atom (diffraction)."], "structure": {"cell": {"a": 10.092, "c": 6.137}, "sites": [["Cs", "8i", 0.2981, 0, 0], ["Au", "8h", 0.3532, 0.3532, 0], ["O", "8j", 0.2163, 0.5, 0]], "relaxed_in": "r²SCAN+rVV10", "before_relaxation": {"source": "a calculated one from the Materials Project", "space_group": "I4/mmm", "cell": {"a": 10.217, "c": 6.225}, "sites": [["Cs", "8i", 0.3002, 0, 0], ["Au", "8h", 0.3543, 0.3543, 0], ["O", "8j", 0.2186, 0.5, 0]]}}, "notes_on_the_results": {"notes": ["Learned potentials relaxed some other structures of this formula and put them higher, and DFT didn't calculate them, so one may still be lower. The nearest is in space group Cmcm, and is estimated to lie about 50 meV per atom higher.", "The relaxed crystal is itself among the listed phases, one from the Materials Project, and the Materials Project or the COD lists a sample in its space group.", "No moments survive from a start with parallel spins.", "The band gap is direct, at Γ. The valence bands are as high at the zone-boundary point k = (0.5, 0.5, 0), to within 0.01 eV. Here k is in the reciprocal axes of the conventional cell."]}, "run_times": {"relaxation_and_ground_state": ["r²SCAN+rVV10 single point, 3 runs (12 atoms): from 7 s (24 k-points) to 18 s (160 k-points) on 4 vCPUs (AMD EPYC), summing to 36 s.", "r²SCAN+rVV10 relaxation (12 atoms, 32 k-points, 6 steps): 16 s on 4 vCPUs (AMD EPYC).", "r²SCAN+rVV10 single point with band energies, 2 runs (12 atoms, 32 k-points): 10 s (bands at 7 k-points) and 14 s (bands at 34 k-points) on 4 vCPUs (AMD EPYC).", "r²SCAN+rVV10+SOC single point with band energies (12 atoms, 24 k-points, bands at 9 k-points): 10 s on 16 vCPUs (AMD EPYC).", "Together these used 7.7 vCPU-minutes."]}}